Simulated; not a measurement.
{"film": "amorphous In–Zn oxide (In:Zn = 1:2)", "defect": "one added H", "method": "Plane-wave PAW DFT in VASP 6.6.1, with the potentials In_d, Ga_d_GW, Zn, O and H, at 450 eV, in a periodic amorphous cell of about 72 metal atoms, made self-consistent at the one k-point (¼, ¼, ¼). Each run begins with a rough one in PBEsol, which in a charged cell gives a BRMIX warning, as it starts from neutral atoms. Every run is a single point at a structure that r²SCAN relaxed in our DFT code, in a cell that a learned potential had quenched. A defect's structure is a minimum from a search about one site. It needn't be the lowest there, nor its charge the stable one. The cell has one defect for about 100 O, and a uniform background cancels any charge. Its O are matched to the perfect film's by the least movement, which also names any vacant site, and a distance from the defect is from the nearest of that site and its H. r²SCAN and LAK are meta-GGAs, and HSE06 is a screened hybrid. A shift is a core electron's binding energy, as XPS sees it, less its element's mean in the perfect cell. An initial-state shift has no hole, and is that of the depth of r²SCAN's 1s level, for the metals too. A shift with the hole comes from the cost in total energy of taking an electron from one atom's O 1s, In 3d, Ga 2p or Zn 2p shell and out of the cell, while the valence electrons relax, without spin, and the atoms and the other core electrons are held. That cost less the 1s level's depth is set against its mean over eight O, or two atoms of that metal, drawn at random from the perfect cell, and the difference is added to the initial-state shift. A defect's cell is aligned with the perfect one on the levels of the half of the atoms that lie furthest from the defect. The atoms described are any hydroxyl's O, the nearest metal to any H on metal and, where electrons are trapped, the nearby metal or pair of metals whose spheres gain most s electrons in r²SCAN. Beside an H, those must also match the metals that hold the electrons in our DFT code. If that leaves no O or no metal, the most changed one is added, which is that within 4 Å whose 1s level the defect moves most, up or down. In, Ga and Zn count as bonded to O within 2.65, 2.35 and 2.5 Å, and to H within 2.45, 2.2 and 2.25, and H to O within 1.3.", "film's_making": "The film is modelled by 7 cubic, periodic and stoichiometric cells of 156 atoms, with no surface and no hydrogen of their own. A learned potential cooled each from a melt, at 10 K/ps from 1,900 to 700 K, at no pressure. 1 more of this film's cells was dropped for beginning to crystallise. r²SCAN relaxed the cells to zero pressure, though a cube keeps a shear stress of about 1 GPa, and aged them: it put a vacancy (neutral, and +2) or a proton at each O, or a hydride beside each metal atom, relaxed, undid that and relaxed again, and kept any form that was over 0.04 eV lower with no O–O or metal–metal bond. A wider search can still find lower ones. A sputtered or ALD film isn't made so, and its structure may differ.", "known_errors": "An initial-state shift can have the wrong sign beside a defect: in our first 450 or so defects, r²SCAN's hole added 0.4 to 1.0 eV at a hydroxyl, and took 0.3 to 1.0 eV from a metal with trapped electrons, 0.2 ± 0.1 from a hydride's metal and 0.1 ± 0.2 from an O beside a vacancy. Beside a charged defect that was alone, with no free carriers, the shifts would be roughly 0.2 eV higher for each positive charge and lower for each negative one, which can be 100% of them, and that isn't added. The few drawn atoms leave the zero of the shifts with a hole unsure by about 0.04 eV, or 8% of a shift of 0.5 eV. In five defects' cells, a cutoff of 600 eV or four k-points moved r²SCAN's shifts by at most 0.01 eV, or 2% of their mean size. Between gases, such shifts were within about 5% of those of PySCF with all electrons, though each metal had only two or three gases. No larger cell was tried, and no second code has repeated a film.", "lab_check": "Against hydroxyls' measured O 1s shifts in eight crystalline hydroxides and oxyhydroxides, r²SCAN's were 14% (0.16 eV) off on average, mostly too small, which passes our bar of 25%. LAK's and HSE06's were 12% off. In amorphous InGaZnO₄, ZnGa₂O₄ and ZnAl₂O₄, seven separations of O 1s from a metal's line, less the same in that metal's own oxide, were 92% (0.23 eV) off in r²SCAN, which misses that bar, though the sources themselves scatter by 0.1 to 0.3 eV. The shifts of metal–metal bonds in GaSe and InSe had the right sign and were 33% too small, but are too few for a test. No shift at a vacancy or a hydride was checked.", "series": "XPS shifts: added H atoms in amorphous In–Zn oxide (In:Zn = 1:2)", "cell": {"name": "cell 5, site 74", "atoms_with_no_defect": "In24 Zn48 O84", "side_Å": 12.48, "film's_density_g/cm³": 6.17}, "charge": "+1", "hydrogen_is": "a hydroxyl", "atoms_within_4_Å_of_the_defect_or_described_below,_by_their_numbers_in_this_cell,_xyz_in_Å": "H 156: 0.00 0.00 0.00; O 139: -0.78 -0.61 -0.19; O 122: 0.99 1.22 0.50; Zn 35: -1.86 0.39 1.19; Zn 24: 1.52 1.44 -1.43; In 4: 1.66 -0.10 1.96; In 15: -0.71 -0.84 -2.33; O 81: 1.70 -1.88 0.60; O 115: -0.53 -0.33 2.61; O 151: 1.39 -0.19 -2.38; In 17: -0.31 -2.75 0.36; O 112: -1.96 2.19 0.29; In 20: -0.01 3.04 0.79; O 89: 0.23 -2.71 -1.74; Zn 43: -1.48 2.49 -1.63; O 98: 0.39 3.01 -1.51; In 19: 2.30 -2.01 -1.53; O 80: -1.69 1.00 -2.84; O 134: -3.63 -0.21 0.61; O 150: -2.24 -2.69 1.45; O 96: -2.54 -1.99 -2.23; Zn 65: -1.27 -2.08 3.09", "atoms": [{"line": "O 1s of atom 139", "is": "a hydroxyl's O", "neighbours_(and_how_many_O_each_metal_has)": "Zn at 2.02 Å (4 O), In at 2.15 Å (6 O), In at 2.26 Å (6 O); H at 1.003 Å", "from_the_defect_Å": 1.0, "in_the_perfect_film": "Zn at 1.89 Å (4 O), In at 2.06 Å (6 O), In at 2.09 Å (6 O)", "moved_from_there_Å": 0.13, "initial-state_shift_in_r²SCAN_eV": 0.49, "of_which_the_change_from_the_perfect_film_eV": 1.55, "shift_with_the_hole_eV": {"r²SCAN": 1.21, "LAK": 1.34, "HSE06": 1.22}}, {"line": "Zn 2p of atom 35", "is": "the most changed metal within 4 Å", "neighbours": "O at 1.96, 2.02, 2.02 and 2.07 Å; nearest metal Zn at 3.17 Å", "from_the_defect_Å": 2.24, "in_the_perfect_film": "O at 1.89, 2.01, 2.01 and 2.12 Å; nearest metal Zn at 3.20 Å", "moved_from_there_Å": 0.2, "initial-state_shift_in_r²SCAN_eV": 0.15, "of_which_the_change_from_the_perfect_film_eV": 0.47, "shift_with_the_hole_eV": {"r²SCAN": 0.22, "LAK": 0.24, "HSE06": 0.24}}], "other_atoms_within_4_Å": {"columns": "the atom (and its neighbours), its distance from the defect in Å, its initial-state shift in r²SCAN, and the change in that from the perfect film, in eV", "rows": ["O 122 (In2Zn) 1.65 -0.38 0.33", "Zn 24 (4 O) 2.53 -0.25 0.10", "In 4 (6 O) 2.57 0.00 0.13", "In 15 (6 O) 2.58 -0.41 0.28", "O 81 (In4) 2.61 0.08 0.14", "O 115 (InZn3) 2.68 -0.06 0.11", "O 151 (In3Zn) 2.76 -0.08 0.10", "In 17 (6 O) 2.79 0.15 0.34", "O 112 (InZn3) 2.95 0.12 0.03", "In 20 (6 O) 3.15 -0.20 0.18", "O 89 (In3Zn) 3.23 -0.11 0.26", "Zn 43 (4 O) 3.33 0.09 0.07", "O 98 (InZn3) 3.39 -0.18 0.09", "In 19 (6 O) 3.41 -0.20 0.11", "O 80 (In2Zn2) 3.45 0.33 0.06", "O 134 (InZn3) 3.69 0.11 0.13", "O 150 (In2Zn2) 3.79 -0.08 0.20", "O 96 (In2Zn2) 3.92 -0.04 0.11", "Zn 65 (4 O) 3.94 -0.03 0.07"]}, "initial-state_shifts_in_r²SCAN_of_the_cell's_83_O_other_than_a_hydroxyl's": {"mean_change_from_the_perfect_film_of_the_11_within_4_Å_eV": 0.14, "greatest_eV": {"here": 0.77, "at_the_same_sites_in_the_perfect_film": 0.74}, "number_over_+0.8_eV": {"here": 0, "at_the_same_sites_in_the_perfect_film": 0}}, "rough_addition_to_the_shifts_beside_the_defect_if_it_were_alone,_with_no_background_or_free_carriers,_as_a_point_charge_in_the_film's_calculated_static_permittivity_eV": 0.19, "mean_seconds_for_one_hole_on_16_vCPUs,_with_the_last_two_starting_from_r²SCAN's_orbitals": {"the start in PBEsol": 164, "r²SCAN": 332, "LAK": 346, "HSE06": 1802}, "run_times": ["r²SCAN ground state, with core levels and field gradients, in VASP, 2 runs (156 to 157 atoms): 548 to 573 s each on 16 vCPUs (AMD EPYC).", "single points with a core hole in r²SCAN, then LAK, then HSE06, in VASP, 2 runs (157 atoms): 2,324 to 2,968 s each on 16 vCPUs (AMD EPYC, Intel Xeon).", "LAK ground state, with core levels and field gradients, in VASP (157 atoms): 550 s on 16 vCPUs (Intel Xeon).", "HSE06 ground state, with core levels and field gradients, in VASP (157 atoms): 2,782 s on 16 vCPUs (AMD EPYC)."]}